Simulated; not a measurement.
{"material": "amorphous SiO₂/largely crystalline HfO₂ with an oxide layer of 75% Te and 25% Zr", "family": "dipole layers between amorphous silica and largely crystalline hafnia", "design": {"dopant": "Te", "codopant": "Zr", "share": 25}, "added_cations_1e14_per_cm2": {"Te": 5.44, "Zr": 1.81}, "method": "Learned potentials made this structure. NEP89 quenched the two films, and PET-MAD relaxed them, and then, with every mass set to 25 u, melted the middle of the stack at 5000 K, held it at 3200 K for 4.5 ps, cooled it to 1400 K in 9 ps and then to 100 K, and relaxed it. r²SCAN at 500 eV (PAW, Γ point, dipole correction) then relaxed it for up to 12 steps, towards 0.12 eV/Å. Atoms tagged 0 stayed where the potentials put them, and those tagged 2 moved as one body. The undoped stacks' and crystalline oxides' values were calculated beforehand in the DFT code, with the same PAW files. A threshold shift is the vacuum step of a blank, which is the same stack with a layer of HfO₂, less this stack's.", "check_against_measurements": "This method missed its check: for six elements, differences between mean shifts were 0.32 V off, where 0.25 was allowed and predicting no change gives 0.44. That supports a large change's direction, and not its size. The other quantities are unchecked. No measured shift was compared for Te. No measured shift was compared for Zr.", "limits": "There is no silicon channel, gate metal or fixed charge, and the layer was put at the interface by hand. The potentials have no explicit long-range electrostatics. PET-MAD's energies favour large dipoles more than r²SCAN's do, so it probably exaggerates differences between layers. The slab's free faces can set its gap. The melt's height is fixed by an assumed volume for each oxide, which the added thickness mostly repeats.", "note": "This is one small glass. Its step scatters from glass to glass by 0.6 to 1.2 V, depending on the layer, so only the mean of many is a prediction. A state's shares are as the DFT code divides it among the atoms, and another division would give other shares.", "zero_of_the_shifts": "The blank only adds HfO₂ to HfO₂, which should shift nothing, yet its vacuum step lies 0.26 ± 0.05 V from that of the stack with no layer, for an unknown cause. So the zero of these shifts is unsure by about that much, and those from the blank were mostly more negative than the measured ones.", "threshold_shift_of_all_cells_V": {"mean": -0.697, "standard_error": 0.067, "cells": 126, "mean_from_the_stack_with_no_layer": -0.439}, "r2SCAN": {"vacuum_step_hafnia_less_silica_eV": -0.687, "slab_gap_eV": 3.774, "highest_filled_state_shares": {"O": 0.88, "Si": 0.0, "Hf": 0.03, "Zr": 0.0, "Te": 0.09}, "lowest_empty_state_shares": {"O": 0.44, "Si": 0.02, "Hf": 0.05, "Zr": 0.03, "Te": 0.46}, "threshold_shift_V": -0.33, "largest_force_left_eV_per_angstrom": 0.069, "dopants": {"Te": {"effective_coordination_number": 3.01, "oxygen_bond_angstrom": 1.909, "share_of_its_oxygens_on_Si": 0.18, "share_of_its_oxygens_on_Hf": 0.41}, "Zr": {"effective_coordination_number": 5.25, "oxygen_bond_angstrom": 2.095, "share_of_its_oxygens_on_Si": 0.0, "share_of_its_oxygens_on_Hf": 0.64}}, "Si_O_Si_bridges": 46, "oxygens_on_one_Si": 4, "O_O_bonds": 0}, "structure_from_the_learned_potentials": {"cell_angstrom": [10.5, 10.5, 30.0], "elements": "O Si O O O Si Si Si Si O O Si O O O O Si O O O O O O Si O Si O O O O O Si O O O O Si O O Si O O Si O Si Si O O O Si Si Si Si O Si Si O Si O O O Si Si O O O O O O O O O O Hf O O O Hf Hf Hf O O O Hf O O O O Hf Hf Hf Hf O Hf Hf O O O O O Hf Hf O O O Hf Hf Hf O O O O O O O Hf O O O O O O O Hf O O Hf Hf Hf O O Hf O O O O Hf O O O O O O Hf Zr Te O Te O O Te O O O O O O Zr Te O O O Te Te O O O O", "tags": "100111011111110000011000110101110111101010111000010100011101000001110001222211122121211111112122112221212221222211121112211212122111221122112212111111111111111111111111", "positions_angstrom": [[3.091, 6.781, 11.826], [4.524, 10.298, 5.891], [1.972, 4.996, 6.437], [2.892, 0.001, 9.513], [1.802, 4.404, 10.6], [2.44, 1.234, 10.431], [3.104, 3.962, 7.007], [9.653, 5.79, 11.734], [5.588, 10.049, 11.454], [1.039, 8.13, 10.454], [8.342, 5.792, 12.722], [2.926, 10.027, 12.937], [1.901, 8.777, 12.805], [7.369, 2.708, 10.164], [4.598, 0.019, 7.529], [3.506, 0.895, 5.228], [0.924, 6.164, 6.902], [7.426, 4.479, 6.284], [9.435, 8.549, 8.601], [9.865, 4.202, 11.324], [7.076, 9.475, 11.762], [1.912, 10.171, 6.833], [0.801, 6.593, 8.472], [9.848, 1.529, 6.235], [9.562, 9.576, 12.545], [6.919, 5.154, 12.223], [3.828, 8.836, 5.667], [8.222, 1.304, 12.195], [4.62, 3.964, 6.34], [0.934, 1.961, 10.44], [4.331, 4.662, 10.988], [10.401, 7.519, 9.446], [3.237, 8.404, 8.186], [5.711, 1.183, 11.538], [5.591, 5.95, 12.75], [3.377, 4.785, 13.571], [1.623, 7.509, 11.851], [7.57, 10.186, 7.484], [6.762, 3.546, 12.572], [2.565, 8.672, 6.711], [0.502, 6.442, 12.375], [9.697, 3.078, 6.642], [6.982, 2.218, 11.655], [4.466, 9.549, 12.514], [4.053, 5.571, 12.306], [2.15, 1.126, 6.111], [9.974, 0.565, 7.548], [9.91, 5.659, 6.518], [6.497, 2.114, 6.871], [3.255, 4.026, 9.979], [7.138, 0.727, 6.301], [8.47, 10.318, 11.557], [8.919, 4.444, 6.99], [8.658, 4.427, 8.609], [4.135, 9.626, 8.814], [7.333, 4.178, 9.496], [5.243, 9.447, 9.958], [0.756, 3.37, 11.284], [6.092, 4.233, 8.486], [2.812, 0.027, 14.43], [2.488, 2.455, 7.007], [8.942, 10.105, 8.367], [6.124, 3.7, 6.943], [1.508, 7.546, 6.228], [8.492, 1.073, 5.456], [7.054, 5.288, 10.614], [8.778, 0.019, 9.967], [9.394, 6.659, 10.383], [3.309, 4.565, 8.472], [6.03, 0.002, 5.355], [0.724, 1.404, 5.378], [2.591, 0.751, 11.955], [3.618, 2.81, 22.954], [5.368, 3.927, 23.235], [0.121, 5.337, 22.754], [5.361, 5.298, 24.704], [1.903, 6.705, 20.699], [7.157, 0.312, 20.701], [7.099, 5.538, 20.618], [7.121, 1.344, 24.345], [7.118, 0.087, 22.763], [10.376, 1.638, 19.001], [1.867, 0.048, 24.717], [5.462, 2.87, 19.416], [7.115, 8.061, 22.946], [5.416, 9.431, 21.094], [1.843, 9.489, 21.07], [1.858, 1.569, 17.18], [1.764, 8.216, 19.273], [3.686, 0.236, 20.615], [0.169, 5.514, 20.574], [1.98, 10.355, 16.25], [3.606, 5.338, 22.754], [8.862, 2.86, 19.558], [8.871, 3.926, 23.238], [8.864, 5.301, 24.705], [2.027, 1.434, 20.319], [5.404, 4.199, 21.088], [8.873, 0.048, 24.715], [5.368, 0.049, 24.718], [5.365, 9.179, 23.245], [3.513, 5.334, 20.619], [3.615, 0.086, 22.761], [5.297, 5.266, 16.967], [0.12, 2.811, 22.956], [3.611, 6.589, 24.339], [1.868, 3.928, 23.242], [0.159, 0.357, 20.609], [0.12, 0.088, 22.757], [0.114, 8.062, 22.949], [5.372, 2.491, 24.765], [1.86, 7.741, 24.769], [8.882, 4.198, 21.107], [5.27, 6.65, 20.659], [5.404, 1.501, 20.973], [3.619, 1.342, 24.345], [4.066, 10.219, 16.566], [8.862, 6.692, 20.776], [8.877, 9.45, 21.094], [1.871, 2.491, 24.772], [5.366, 7.738, 24.767], [2.435, 4.324, 17.066], [8.893, 1.485, 21.039], [7.113, 6.591, 24.334], [5.505, 2.514, 17.093], [7.111, 5.337, 22.75], [5.427, 8.186, 19.394], [8.866, 9.179, 23.241], [0.12, 1.34, 24.345], [1.763, 8.627, 17.224], [3.421, 6.518, 18.708], [8.892, 8.175, 19.389], [7.122, 2.812, 22.951], [8.861, 7.741, 24.766], [3.632, 9.128, 19.297], [1.801, 4.219, 21.114], [1.864, 9.179, 23.242], [3.614, 8.062, 22.955], [5.497, 8.063, 17.254], [0.096, 6.863, 18.898], [1.865, 5.299, 24.716], [8.869, 2.492, 24.772], [0.067, 9.404, 19.21], [0.114, 6.593, 24.339], [6.997, 6.421, 16.877], [5.247, 8.699, 15.395], [6.35, 10.194, 15.316], [3.487, 5.852, 16.917], [9.956, 7.649, 14.711], [7.225, 1.637, 19.119], [1.95, 3.74, 14.442], [0.133, 10.312, 15.233], [7.161, 4.153, 19.145], [7.136, 9.348, 19.234], [8.858, 7.962, 17.2], [4.34, 1.12, 18.827], [6.726, 7.429, 15.159], [1.71, 2.79, 18.74], [5.59, 0.676, 17.318], [0.074, 4.12, 19.059], [1.154, 3.051, 12.826], [8.761, 5.485, 16.43], [10.201, 6.726, 16.505], [9.203, 9.385, 14.507], [3.603, 3.752, 19.309], [3.461, 2.43, 10.03], [0.784, 5.065, 14.819], [7.127, 6.837, 18.904]]}, "structure_after_r2SCAN": {"cell_angstrom": [10.5, 10.5, 30.0], "elements": "O Si O O O Si Si Si Si O O Si O O O O Si O O O O O O Si O Si O O O O O Si O O O O Si O O Si O O Si O Si Si O O O Si Si Si Si O Si Si O Si O O O Si Si O O O O O O O O O O Hf O O O Hf Hf Hf O O O Hf O O O O Hf Hf Hf Hf O Hf Hf O O O O O Hf Hf O O O Hf Hf Hf O O O O O O O Hf O O O O O O O Hf O O Hf Hf Hf O O Hf O O O O Hf O O O O O O Hf Zr Te O Te O O Te O O O O O O Zr Te O O O Te Te O O O O", "tags": "100111011111110000011000110101110111101010111000010100011101000001110001222211122121211111112122112221212221222211121112211212122111221122112212111111111111111111111111", "positions_angstrom": [[3.135, 6.816, 11.691], [4.524, 10.298, 5.891], [1.972, 4.996, 6.437], [2.914, -0.012, 9.544], [1.818, 4.4, 10.583], [2.492, 1.235, 10.469], [3.104, 3.962, 7.007], [9.709, 5.792, 11.751], [5.717, 10.028, 11.373], [1.036, 8.164, 10.437], [8.384, 5.8, 12.719], [3.11, 9.98, 12.87], [2.008, 8.798, 12.756], [7.386, 2.726, 10.161], [4.598, 0.019, 7.529], [3.506, 0.895, 5.228], [0.924, 6.164, 6.902], [7.426, 4.479, 6.284], [9.435, 8.549, 8.601], [9.919, 4.194, 11.39], [7.208, 9.482, 11.698], [1.912, 10.171, 6.833], [0.801, 6.593, 8.472], [9.848, 1.529, 6.235], [9.716, 9.715, 12.546], [6.959, 5.177, 12.211], [3.828, 8.836, 5.667], [8.283, 1.356, 12.185], [4.62, 3.964, 6.34], [0.984, 1.941, 10.548], [4.346, 4.644, 11.006], [10.404, 7.525, 9.445], [3.237, 8.404, 8.186], [5.783, 1.162, 11.512], [5.641, 6.006, 12.706], [3.415, 4.996, 13.59], [1.667, 7.539, 11.808], [7.57, 10.186, 7.484], [6.78, 3.569, 12.561], [2.565, 8.672, 6.711], [0.568, 6.461, 12.361], [9.697, 3.078, 6.642], [7.02, 2.232, 11.654], [4.599, 9.45, 12.391], [4.101, 5.646, 12.26], [2.15, 1.126, 6.111], [9.974, 0.565, 7.548], [9.91, 5.659, 6.518], [6.497, 2.114, 6.871], [3.272, 4.024, 9.979], [7.138, 0.727, 6.301], [8.58, 10.375, 11.558], [8.919, 4.444, 6.99], [8.658, 4.427, 8.609], [4.135, 9.626, 8.814], [7.336, 4.188, 9.492], [5.324, 9.462, 9.878], [0.82, 3.377, 11.35], [6.092, 4.233, 8.486], [3.197, -0.053, 14.368], [2.488, 2.455, 7.007], [8.942, 10.105, 8.367], [6.124, 3.7, 6.943], [1.508, 7.546, 6.228], [8.492, 1.073, 5.456], [7.077, 5.307, 10.602], [8.855, 0.064, 9.954], [9.43, 6.641, 10.39], [3.309, 4.565, 8.472], [6.03, 0.002, 5.355], [0.724, 1.404, 5.378], [2.745, 0.764, 11.98], [4.143, 3.317, 22.821], [5.894, 4.433, 23.103], [0.647, 5.844, 22.621], [5.887, 5.804, 24.572], [2.409, 7.186, 20.624], [7.676, 0.836, 20.564], [7.607, 6.036, 20.494], [7.646, 1.85, 24.212], [7.644, 0.594, 22.63], [10.889, 2.124, 18.881], [2.392, 0.554, 24.584], [5.987, 3.366, 19.26], [7.641, 8.568, 22.813], [5.96, 9.939, 20.964], [2.365, 9.983, 20.949], [2.336, 1.958, 17.061], [2.283, 8.662, 19.189], [4.206, 0.704, 20.493], [0.677, 5.993, 20.456], [2.437, 10.693, 16.176], [4.132, 5.844, 22.621], [9.384, 3.362, 19.414], [9.397, 4.432, 23.105], [9.39, 5.807, 24.572], [2.572, 1.892, 20.143], [5.923, 4.697, 20.937], [9.399, 0.555, 24.582], [5.894, 0.555, 24.585], [5.891, 9.685, 23.112], [4.012, 5.786, 20.481], [4.14, 0.593, 22.628], [5.713, 5.692, 16.998], [0.646, 3.317, 22.823], [4.137, 7.095, 24.206], [2.394, 4.435, 23.109], [0.679, 0.841, 20.476], [0.645, 0.595, 22.624], [0.64, 8.569, 22.816], [5.897, 2.997, 24.632], [2.386, 8.248, 24.636], [9.392, 4.699, 20.961], [5.742, 7.134, 20.466], [5.914, 2.019, 20.84], [4.145, 1.848, 24.212], [4.579, 10.739, 16.376], [9.372, 7.2, 20.669], [9.405, 9.961, 20.951], [2.396, 2.997, 24.639], [5.892, 8.245, 24.634], [2.902, 4.691, 16.878], [9.409, 1.997, 20.898], [7.639, 7.098, 24.201], [5.935, 3.018, 16.962], [7.636, 5.843, 22.617], [5.978, 8.713, 19.278], [9.392, 9.685, 23.108], [0.646, 1.846, 24.212], [2.313, 9.002, 17.138], [3.728, 6.884, 18.546], [9.414, 8.669, 19.269], [7.648, 3.318, 22.818], [9.387, 8.247, 24.633], [4.147, 9.561, 19.196], [2.311, 4.691, 20.98], [2.39, 9.685, 23.109], [4.139, 8.568, 22.822], [5.998, 8.52, 17.164], [0.59, 7.337, 18.795], [2.39, 5.805, 24.583], [9.395, 2.998, 24.639], [0.602, 9.888, 19.076], [0.64, 7.099, 24.206], [7.433, 6.792, 16.842], [5.699, 9.038, 15.272], [6.824, 10.448, 14.978], [3.918, 6.243, 16.779], [10.357, 7.912, 14.651], [7.746, 2.148, 18.966], [2.087, 3.879, 14.485], [0.584, 10.588, 15.151], [7.669, 4.68, 18.989], [7.673, 9.884, 19.081], [9.38, 8.387, 17.064], [4.976, 1.489, 18.684], [7.12, 7.684, 15.085], [2.207, 3.24, 18.576], [6.083, 1.183, 17.119], [0.596, 4.613, 18.918], [1.304, 3.139, 12.881], [9.198, 5.851, 16.502], [10.654, 7.046, 16.446], [9.594, 9.652, 14.554], [4.105, 4.183, 19.174], [3.484, 2.429, 10.002], [0.84, 5.117, 14.866], [7.65, 7.355, 18.823]]}, "run_times": ["melt and quench of 2 cells with the learned potential PET-MAD, 64 runs (168 atoms): 2,189 to 7,628 s each on 4 vCPUs (AMD EPYC, Intel Xeon).", "r²SCAN relaxation, 128 runs (168 atoms): 124 to 956 s each on 16 vCPUs (AMD EPYC, Intel Xeon).", "HSE06 single point, 3 runs (168 atoms): 392 to 545 s each on 16 vCPUs (AMD EPYC)."]}